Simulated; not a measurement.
{"formula": "CuH", "space_group": "P6_3mc", "property": "spontaneous polarisation and its reversal", "method": {"name": "r²SCAN, with a search for a non-polar structure from which the Berry phase could be followed, at 0 K", "program": "The DFT code, with our own scripts for that search", "known_error": "In our tests on eight crystals a second program repeated the reference's energy within about 4 meV per atom, but those references all had sound paths to their crystals, and lay less than 200 meV per atom above them."}, "notes": ["The reference was relaxed with its symmetry held, and is given with its own axes, origin and order of sites.", "References were sought only in the crystal's primitive cell. An antipolar order that needs a larger cell wasn't tried, and could lie far lower, even below the crystal."], "caution": "The crystal's structure or ground state is in some doubt; see the notes after the results.", "structure": {"cell": {"a": 2.83, "c": 4.539}, "sites": [["Cu", "2b", "1/3", "2/3", 0], ["H", "2b", "1/3", "2/3", 0.3802]], "relaxed_in": "r²SCAN", "starting_structure": "a measured one from the Crystallography Open Database"}, "values": {"spontaneous_polarisation_μC_per_cm2": null, "switching_barrier_upper_bound_meV_per_atom": null, "polar_well_depth_upper_bound_meV_per_atom": 48.3, "ideal_switching_field_upper_bound_MV_per_cm": null, "reference_energy_above_the_crystal_meV_per_atom": 48.3, "reference_structure": {"space_group": "P6_3/mmc", "cell": {"a": 2.921, "c": 4.268}, "sites": [["Cu", "2c", "1/3", "2/3", 0.25], ["H", "2d", "1/3", "2/3", 0.75]]}}, "ground_state": {"method": "r²SCAN", "program": "dft", "energy_above_hull_meV_per_atom": 116, "magnetic_order": "none"}, "notes_on_the_results": {"notes": ["No polarisation or barrier is given. The reference is a non-polar structure halfway to the reversed crystal, but it has no gap, or one under 0.15 eV, in r²SCAN (whose gaps are usually too narrow). Each atom is taken straight to a nearby place of its kind in the reversed copy, so routes on which a group turns far, and most on which layers slide, aren't tried.", "Another reference, in space group I4/mmm, lies 113 meV per atom above the crystal. It gives no polarisation, since it has no gap, or one under 0.15 eV, in r²SCAN (whose gaps are usually too narrow).", "The remaining notes are on the crystal's structure and ground state.", "Its volume ends 6% smaller than in the measured structure from which it began, which is beyond the usual error.", "Learned potentials relaxed some other structures of this formula and put them higher, and DFT didn't calculate them, so one may still be lower.", "At its size, the gap in r²SCAN is typically 20 to 40% too narrow, by our tests, and can be under half the real one."]}, "run_times": {"this_property": ["r²SCAN relaxation, 4 runs (4 atoms): from 7 s (700 k-points, 8 steps) to 16 s (600 k-points, 17 steps) on 4 vCPUs (AMD EPYC), summing to 46 s.", "r²SCAN relaxation, 2 runs (4 atoms): 11 s (8,464 k-points, 7 steps) and 19 s (6,600 k-points, 10 steps) on 16 vCPUs (AMD EPYC).", "Together these used 11 vCPU-minutes."]}}